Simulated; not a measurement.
{"material": "amorphous Ti₀.₇Hf₀.₃O₂ on 4H-SiC", "family": "amorphous insulators on GaN and silicon carbide", "design": {"channel": "4H-SiC", "host": "Ti", "guest": "Hf", "share": 0.3, "nitrogen": 0}, "what": "band alignment of amorphous Ti₀.₇Hf₀.₃O₂ on 4H-SiC(0001)", "method": "The line-up is the mean of 9 stacks in r²SCAN, and the insulator's edges are the median of 6 vibrating cells in dielectric-dependent PBE0. All were quenched with the learned potential PET-MAD. The channel's edges are HSE06's, with spin–orbit coupling. The code is our DFT code, but for the channel's lattice and spin–orbit shift and the permittivity, which are VASP's. The interfaces are abrupt, with no interlayer. A stack has a gap if r²SCAN gives it over 0.3 eV at its one k-point. The others are averaged in, and the barriers are unsound if they are the majority. VASP is version 6.6.1, in our patched build r9 for the channel, and our patched build r10 for the permittivity. Stacks and cells of the glass are tested by their structures, with limits of our own, and those that fail are left out of the means. A stack fails if no chain of bonds leads through its insulator, if it holds a molecule of N₂, or if it partly crystallised. A cell of the glass fails for either of the last two reasons, and also counts as partly crystallised if neighbouring cations' bond-order vectors q₆ overlap by over 0.5 on average. One with a bond between two anions is also run in r²SCAN on 2×2×2 k-points, and fails unless it has a gap of at least 0.5 eV there. Any that fail several tests are counted under only one. The method's own check against measurements was made without these tests. In 4 of the 6 cells of the glass that count, the conduction edge passes over a different number of empty levels in the snapshot than at rest, so its shift with the vibrations is partly a change of level. PET-MAD gives forces in two ways, as the gradient of its energy and by a quicker direct prediction, which needn't agree with it. The glass alone was quenched with the gradient. The stacks, and the glasses in the method's own check against measurements, were quenched with the direct forces. On average, the middles of the stacks' films are 89% as dense as the glass. The optical permittivity is from r²SCAN in VASP.", "check_against_measurements": {"summary": "Barriers for holes were compared with 18 photoemission values from three groups, mostly of simple oxides on GaN. A change of insulator within one group's values was 0.63 eV off, against 1.03 eV for predicting no change, but among the metal oxides alone it was hardly better than predicting no change. Barriers for electrons failed the same check (1.6 eV off, no better than no change), and oxynitrides, the interface's own dipole and the other properties are unchecked.", "properties": {"barrier for holes": {"bar": "missed, with an error in a change of 0.63 eV, where 0.5 was allowed and predicting no change gives 1.03", "least_change_taken_as_resolved": "0.65 eV"}}, "failed": {"barrier for electrons": "an error in a change of 1.63 eV, against a bar of 0.50 and 1.60 for predicting no change"}}, "known_limit": "Against 12 measured cases on GaN and SiC, ten of this method's conduction edges were within about 0.8 eV, as often high as low. MgO's was about 3 eV too low, and that of an oxide of Al and Ti 1.5 eV too high. So a change in the barrier for electrons between insulators was no better than predicting none.", "caveats": ["By our own rule, a cell is partly crystallised if its cations' strongest Bragg peak is over half a perfect crystal's. Glassy ones have 0.15 to 0.4 of it, and some lie between.", "The hybrid's gaps of these glasses can miss those of real films by about 2 eV either way. Silica's is 9.9 eV against a measured 8.9 (Afanas'ev and Stesmans, 2000), and MgO's barriers on GaN are 2.3 eV for holes and 0.1 for electrons, against a measured 1.2 and 2.8 (Supardan and colleagues, 2019)."], "percent_of_stacks_with_a_gap": 100.0, "channel_gap_ev": 3.137, "values": {"electron_barrier_ev": -0.212, "hole_barrier_ev": 2.045, "insulator_gap_ev": 4.971, "density_g_cm3": 4.977, "optical_permittivity": 4.516}, "standard_errors_of_sampling": {"electron_barrier_ev": 0.073, "hole_barrier_ev": 0.087, "insulator_gap_ev": 0.092, "density_g_cm3": 0.068, "optical_permittivity": 0.079}, "tests_of_the_structures": {"stacks": {"calculated": 10, "passed": 9, "partly_crystallised": 1}, "cells_of_the_glass": {"calculated": 6, "passed": 6}}, "definitions": "The barrier for holes is the channel's valence edge less the insulator's, and that for electrons is the insulator's conduction edge less the channel's. By our own rule, the glass's valence edge passes over one filled level for every 20 anions, which in oxides usually puts it 0.2 to 0.7 eV under the highest, and with nitrogen can put it further. Its conduction edge passes over up to as many empty levels that are spread over fewer than ten atoms.", "run_times": ["r²SCAN and HSE06 on the channel's crystal in our DFT code (8 atoms): 8 s on 16 vCPUs (Intel Xeon).", "melt and quench of the insulator on the channel with PET-MAD, 10 runs (279 atoms): 821 to 2,908 s each on 16 vCPUs (AMD EPYC, Intel Xeon).", "r²SCAN relaxation of the stack in our DFT code, 10 runs (375 atoms): 236 to 998 s each on 16 vCPUs (AMD EPYC, Intel Xeon).", "melt, quench and vibrations of the glass with PET-MAD, on its energy's gradient, 6 runs (102 atoms): 4,078 to 4,319 s each on 4 vCPUs (AMD EPYC).", "r²SCAN relaxation of the glass in our DFT code, 6 runs (102 atoms): 180 to 432 s each on 16 vCPUs (AMD EPYC).", "levels of the glass in our DFT code, once with HSE06 and twice with dielectric-dependent PBE0, 6 runs (102 atoms): 377 to 1,117 s each on 16 vCPUs (AMD EPYC, Intel Xeon)."]}